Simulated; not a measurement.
{"film": "amorphous In–Ga–Zn oxide (In:Ga:Zn = 1:3:2)", "defect": "one added H", "method": "Plane-wave PAW DFT in VASP 6.6.1, with the potentials In_d, Ga_d_GW, Zn, O and H, at 450 eV, in a periodic amorphous cell of about 72 metal atoms, made self-consistent at the one k-point (¼, ¼, ¼). Each run begins with a rough one in PBEsol, which in a charged cell gives a BRMIX warning, as it starts from neutral atoms. Every run is a single point at a structure that r²SCAN relaxed in our DFT code, in a cell that a learned potential had quenched. A defect's structure is a minimum from a search about one site. It needn't be the lowest there, nor its charge the stable one. The cell has one defect for about 100 O, and a uniform background cancels any charge. Its O are matched to the perfect film's by the least movement, which also names any vacant site, and a distance from the defect is from the nearest of that site and its H. r²SCAN and LAK are meta-GGAs, and HSE06 is a screened hybrid. A quadrupole coupling, as NMR sees it, is C_Q = eQV_zz/h, where V_zz is the largest principal value in size of the electric field gradient at the nucleus, with the atoms at rest and no spin. η is that tensor's asymmetry, from 0 to 1, and near 1 the sign of C_Q means little. Q is 2.85783 for ²H, −25.58 for ¹⁷O, 772 for ¹¹⁵In, 107 for ⁷¹Ga and 122 for ⁶⁷Zn, in mb (Pyykkö, Mol. Phys. 116, 1328, 2018), the last good to 8%. The cores are frozen, so their polarisation is left out. The atoms described are any H, any hydroxyl's O, the nearest metal to any H on metal and, where electrons are trapped, the nearby metal or pair of metals whose spheres gain most s electrons in r²SCAN. Beside an H, those must also match the metals that hold the electrons in our DFT code. If that leaves no O or no metal, the most changed one is added, which is that within 4 Å whose 1s level the defect moves most, up or down. In, Ga and Zn count as bonded to O within 2.65, 2.35 and 2.5 Å, and to H within 2.45, 2.2 and 2.25, and H to O within 1.3.", "film's_making": "The film is modelled by 8 cubic, periodic and stoichiometric cells of 168 atoms, with no surface and no hydrogen of their own. A learned potential cooled each from a melt, at 10 K/ps from 1,900 to 700 K, at no pressure. r²SCAN relaxed the cells to zero pressure, though a cube keeps a shear stress of about 1 GPa, and aged them: it put a vacancy (neutral, and +2) or a proton at each O, or a hydride beside each metal atom, relaxed, undid that and relaxed again, and kept any form that was over 0.04 eV lower with no O–O or metal–metal bond. A wider search can still find lower ones. A sputtered or ALD film isn't made so, and its structure may differ.", "known_errors": "Against PySCF's r²SCAN with all electrons in 11 small molecules, the gradients at In, Ga and Zn were on average 10 to 12% too small with the usual potentials, and 2 to 4% with semicore ones, which free the next s and p shells. With either they were about 4% too small at O, and 3% too large at H. In four cells of amorphous InGaZnO₄, semicore potentials raised In's by 10%, Ga's by 9% and Zn's by 4%. No value here is corrected for that. In five defects' cells with the usual potentials, a cutoff of 600 eV or four k-points moved an element's in r²SCAN by under 1% on average. No larger cell was tried, and no second code has repeated a film.", "lab_check": "Against seven measured couplings of Zn, Ga and O in crystalline oxides and hydroxides, r²SCAN's median miss was 20%, which misses our bar of 15%, LAK's 20% and HSE06's 18%. r²SCAN's were 20 to 26% too small at three Ga, 43% at the one Zn, and up to 17% too large at three O. With semicore potentials, which we tried afterwards, its median miss was 18%. We found none at In or H, or in a film.", "series": "Quadrupole couplings: added H atoms in amorphous In–Ga–Zn oxide (In:Ga:Zn = 1:3:2)", "cell": {"name": "cell 5, site 123", "atoms_with_no_defect": "In12 Ga36 Zn24 O96", "side_Å": 12.89, "film's_density_g/cm³": 5.48}, "charge": "+1", "hydrogen_is": "a hydroxyl", "atoms_within_4_Å_of_the_defect_or_described_below,_by_their_numbers_in_this_cell,_xyz_in_Å": "H 168: 0.00 0.00 0.00; O 145: -0.22 -0.91 0.30; O 136: 0.47 2.08 -0.06; Ga 35: 1.43 -1.94 0.80; O 143: 2.23 -1.23 -0.89; Zn 61: -0.96 -1.11 2.30; In 3: -1.54 -1.85 -1.37; O 128: -1.78 0.08 -2.24; O 107: -3.07 1.00 0.39; O 156: 2.62 -1.00 1.88; Ga 23: -0.26 3.12 1.30; Ga 31: 1.96 2.58 -1.00; O 123: -0.05 -1.78 -2.95; O 167: 0.18 -2.65 2.19; O 108: 3.24 1.40 0.41; Ga 45: 3.48 0.13 -0.85; O 122: -2.93 -2.17 0.16; O 97: 1.08 2.24 2.72; In 6: -2.92 1.69 -1.65; Ga 37: -3.60 -0.65 0.96; O 78: -0.10 -0.27 3.81; Ga 34: -0.83 -0.30 -3.78; In 2: 2.87 1.00 2.47; O 137: -2.81 -0.89 2.62", "nuclei": [{"nucleus": "²H of atom 168", "is": "a hydroxyl's H", "neighbours_(and_how_many_O_each_metal_has)": "nearest O at 0.985 and 2.14 Å; its O has Ga at 2.01 Å (5 O), Zn at 2.14 Å (4 O), In at 2.33 Å (6 O)", "C_Q_MHz": {"r²SCAN": 0.242, "LAK": 0.242, "HSE06": 0.243}, "η": {"r²SCAN": 0.02, "LAK": 0.03, "HSE06": 0.03}}, {"nucleus": "¹⁷O of atom 145", "is": "a hydroxyl's O", "neighbours_(and_how_many_O_each_metal_has)": "Ga at 2.01 Å (5 O), Zn at 2.14 Å (4 O), In at 2.33 Å (6 O); H at 0.985 Å", "from_the_defect_Å": 0.98, "in_the_perfect_film": "Ga at 1.82 Å (4 O), Zn at 1.94 Å (4 O), In at 2.08 Å (5 O)", "moved_from_there_Å": 0.6, "in_the_perfect_film_in_r²SCAN": {"C_Q_MHz": 5.56, "η": 0.44}, "C_Q_MHz": {"r²SCAN": -5.05, "LAK": -5.26, "HSE06": -5.09}, "η": {"r²SCAN": 0.32, "LAK": 0.28, "HSE06": 0.35}}, {"nucleus": "⁶⁷Zn of atom 61", "is": "the most changed metal within 4 Å", "neighbours": "O at 1.90, 1.92, 1.93 and 2.14 Å; nearest metal Zn at 2.84 Å", "from_the_defect_Å": 2.73, "in_the_perfect_film": "O at 1.93, 1.94, 1.94 and 1.94 Å; nearest metal Zn at 2.92 Å", "moved_from_there_Å": 0.19, "in_the_perfect_film_in_r²SCAN": {"C_Q_MHz": 11.7, "η": 0.59}, "C_Q_MHz": {"r²SCAN": 29.8, "LAK": 30.3, "HSE06": 30.3}, "η": {"r²SCAN": 0.59, "LAK": 0.59, "HSE06": 0.62}}], "other_atoms_within_4_Å": {"columns": "the atom (and its neighbours), its distance from the defect in Å, C_Q in MHz in the perfect film in r²SCAN, the same here in r²SCAN, LAK and HSE06, and η here in r²SCAN", "rows": ["O 136 (Ga2, was Ga3) 2.14 4.56 -6.12 5.86 -6.33 0.99", "Ga 35 (5 O, was 4 O) 2.54 16.5 -5.3 -5.4 -5.5 0.70", "O 143 (Ga3) 2.70 5.54 6.15 5.77 6.33 0.26", "In 3 (6 O, was 5 O) 2.77 -124 307 306 326 0.41", "O 128 (In2Ga) 2.86 5.79 5.70 5.24 5.96 0.14", "O 107 (InGaZn) 3.25 5.31 5.31 4.95 5.53 0.52", "O 156 (InGa2) 3.38 5.41 5.69 5.43 5.84 0.43", "Ga 23 (5 O) 3.39 11.8 15.8 15.8 16.4 0.83", "Ga 31 (5 O) 3.39 12.4 -18.6 -18.7 -19.6 0.50", "O 123 (InGa2) 3.44 2.49 2.70 2.46 2.83 0.73", "O 167 (GaZn3, was Zn4) 3.45 1.87 5.04 4.75 5.26 0.51", "O 108 (In2Ga2) 3.56 1.50 -2.33 -2.18 -2.46 0.52", "Ga 45 (4 O) 3.58 19.6 20.6 20.7 21.5 0.42", "O 122 (InGa2) 3.65 5.92 6.06 5.72 6.25 0.26", "O 97 (In2Ga2) 3.69 -0.74 1.35 1.21 1.49 0.83", "In 6 (5 O) 3.75 -272 -306 -304 -322 0.84", "Ga 37 (4 O) 3.78 -10.7 -11.4 -11.4 -12.0 0.55", "O 78 (GaZn3, was InGaZn2) 3.82 -3.42 -3.54 -3.43 -3.66 0.77", "Ga 34 (4 O) 3.88 -13.5 15.0 15.0 15.7 0.81", "In 2 (6 O) 3.92 214 336 333 351 0.24", "O 137 (Ga2Zn) 3.95 4.87 4.61 4.29 4.81 0.54"]}, "run_times": ["r²SCAN ground state, with core levels and field gradients, in VASP, 2 runs (168 to 169 atoms): 504 to 600 s each on 16 vCPUs (Intel Xeon).", "LAK ground state, with core levels and field gradients, in VASP (169 atoms): 1,329 s on 16 vCPUs (AMD EPYC).", "HSE06 ground state, with core levels and field gradients, in VASP (169 atoms): 3,760 s on 16 vCPUs (AMD EPYC)."]}